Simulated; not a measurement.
{"fragment": "CCHCHCCCO", "formula": "C6H2O", "face": "Rh(211)", "about": "Part of a network of reactions for the thermal atomic layer deposition of Rh on itself. The slab was cut from the crystal at rev-vdW-DF2's lattice (a = 3.811 Å), and is 8.4 Å thick, with its lowest 50% of atoms held. It has (111) terraces three atoms wide, between (100) steps. In rev-vdW-DF2's tests of this slab with Cl, CO and an adatom, a finer k-mesh than the energies' moved an energy of adsorption by up to 0.02 eV (1.3%), a wider cell (where the site was the same) by 0.006 eV (0.4%), and more held layers by 0.03 eV (1.7%), where the percentages are of those energies' mean size. The clean slab has no moment in rev-vdW-DF2, but r²SCAN+rVV10 has a magnetic state that is 2 meV an atom lower, which isn't used.", "method": "Plane-wave PAW DFT. rev-vdW-DF2 made the structures and vibrations, from starts that learned potentials proposed, and r²SCAN+rVV10, optB88-vdW and RPBE are single points on those structures. optB88-vdW is close kin to rev-vdW-DF2, so their agreement shows little, and RPBE has no dispersion, so it binds large fragments too weakly. A star marks what is adsorbed. Each fragment is alone in its cell on a clean face, where a film that grows is crowded and rough. Energies are electronic, with no zero-point energy unless they say so. The slab is Rh72, with its lowest 36 atoms held, in a cell of 1.07 nm² by 25 Å, with a dipole correction. Its k-mesh is 2×2 shifted for structures and 3×3 for energies, which are extrapolated from a Gaussian smearing of 0.2 eV. Each energy had a search for lower electronic states. rev-vdW-DF2's also tested for a magnet, and the other methods have spin only where it found one. Free molecules and solids were relaxed in rev-vdW-DF2 too, in cells and meshes of their own, and each method has one cutoff for them and the slab. Atoms count as bonded within 1.22 times the sum of their covalent radii plus 0.1 Å, and hollows of different stacking aren't told apart. Wavenumbers are with the slab held still, so by the reduced mass the stretch of a bond to one of its atoms is too low, by up to about half where that atom is much the lighter.", "search": "The learned potential PET-MAD relaxed 112 starts, which were made by docking it at random sites. It then tried 96 changes to the lowest. Another learned potential relaxed 144 more starts. DFT relaxed 5 of the proposed structures.", "known_errors": ["Against 9 binding energies of H, O and small molecules on Ru, Rh and Ir, derived from measurements, the mean absolute error was 0.33 eV (29% of the mean size) in rev-vdW-DF2, 0.49 (43%) in r²SCAN+rVV10, 0.33 (29%) in optB88-vdW and 0.29 (25%) in RPBE. In rev-vdW-DF2, all of them were too strong. RPBE's error is mostly that of NH₃ and two alkanes, which it binds too weakly or not at all. In rev-vdW-DF2, 7 differences between them of over 0.2 eV (0.61 on average) were 25% off, and 100% had the right sign. So rev-vdW-DF2 missed our pass mark (0.2 eV and 25%, with differences under 50% off and 85% right in sign). Trends between faces are barely tested. No measured case had a halogen, a precursor or a large ligand, or was on Mo or a compound.", "A random 75 early fragments were searched again, about three times as hard and from another seed. In rev-vdW-DF2 that found a state over 0.1 eV lower (3% of a mean formation energy) in 6 of them, by at most 0.8 eV. The larger ones among them had had about 50 to 65 starts on PET-MAD, where later ones have 112."], "first_starts_that_became_something_else_on_PET-MAD": {"cyclo[C(O)CCCHCHC]*": 3, "CCHCCCCO* + H*": 1, "CHCCHCCCO*": 1}, "formation_energy_eV": {"reaction": "6 CH4(g) + H2O(g) → CCHCHCCCO* + 12 H2(g)", "rev-vdW-DF2": 6.66, "r²SCAN+rVV10": 7.29, "optB88-vdW": 6.89, "RPBE": 9.28, "range": "2.62 eV, 35% of their mean size (0.63 eV without RPBE)", "signs": "agree"}, "in_rev-vdW-DF2": {"bonded": "C to 3 Rh (×2); C to 1 Rh (×2); C to 2 Rh (×2); O to 1 Rh", "bonds_to_the_slab_Å": {"C1–Rh(s)": [1.95, 1.98, 2.07], "C2–Rh(s)": [2.27], "C4–Rh(s)": [2.19], "C6–Rh(s)": [2.05, 2.05], "C7–Rh(s)": [2.08, 2.12], "C8–Rh(s)": [2.08, 2.35, 2.39], "O9–Rh(s)": [2.17]}, "own_bonds_Å": {"C1–C2": 1.45, "C2–H3": 1.1, "C2–C4": 1.45, "C4–H5": 1.09, "C4–C6": 1.43, "C6–C7": 1.41, "C7–C8": 1.46, "C8–O9": 1.26}, "bader_charge_e": -0.99, "bader_charges_e": {"C1": -0.3, "C2": -0.07, "H3": 0.07, "C4": -0.04, "H5": 0.07, "C6": -0.18, "C7": -0.17, "C8": 0.66, "O9": -1.03}, "work_function_eV": {"clean": 5.15, "with_it": 4.87}, "d_band_centre_of_the_bonded_atoms_when_clean_eV": -1.78, "largest_move_of_a_slab_atom_Å": 0.22, "wavenumbers_cm-1": "142 186 271 278 308 342 360 384 398 405 490 524 575 630 677 754 820 867 967 1039 1085 1244 1271 1411 1424 3023 3065", "poses_and_their_eV_above_it_on_the_structures_mesh": [["C to 3 Rh (×2); C to 1 Rh (×2); C to 2 Rh (×2); O to 1 Rh", 0.0], ["C to 3 Rh; C to 1 Rh (×3); C to 2 Rh (×2)", 0.04], ["C to 3 Rh (×2); C to 1 Rh; C to 2 Rh (×2)", 0.07], ["C to 3 Rh (×2); C to 1 Rh (×3); C to 2 Rh", 0.1]], "structure_Å": "C1 0.00 0.00 0.09; C2 -0.57 -0.63 1.27; H3 -1.06 -0.02 2.04; C4 0.19 -1.81 1.63; H5 0.19 -2.22 2.65; C6 1.17 -2.19 0.65; C7 2.40 -2.87 0.61; C8 3.67 -2.14 0.72; O9 4.73 -2.48 1.31; Rh(s) -1.12 0.41 -1.45; Rh(s) 1.00 -1.29 -1.18; Rh(s) 1.35 1.28 -0.58; Rh(s) -2.38 -1.32 0.07; Rh(s) -0.52 -3.22 0.10; Rh(s) 3.11 -3.02 -1.38; Rh(s) 1.74 -4.76 0.06; Rh(s) 3.53 -0.49 -0.53; Rh(s) 5.64 -2.18 -0.64"}, "run_times": ["a search for a fragment's poses with the learned potential PET-MAD (81 atoms): 1,190 s on 16 vCPUs (Intel Xeon).", "relaxations with a learned potential, and not DFT (81 atoms): 20 s on one shared H100.", "rev-vdW-DF2 relaxation of a slab, 6 runs (72 to 81 atoms): 34 to 373 s each on 16 vCPUs (AMD EPYC, Intel Xeon).", "rev-vdW-DF2 single point on a slab, with a search for lower electronic states, 4 runs (72 to 81 atoms): 25 to 405 s each on 16 vCPUs (AMD EPYC).", "r²SCAN+rVV10 single point on a slab, with a search for lower electronic states, 2 runs (72 to 81 atoms): 122 to 216 s each on 16 vCPUs (AMD EPYC).", "optB88-vdW single point on a slab, with a search for lower electronic states, 2 runs (72 to 81 atoms): 38 to 52 s each on 16 vCPUs (AMD EPYC).", "RPBE single point on a slab, with a search for lower electronic states, 2 runs (72 to 81 atoms): 29 to 56 s each on 16 vCPUs (AMD EPYC, Intel Xeon).", "rev-vdW-DF2 force constants of an adsorbate by finite differences in the DFT code, 2 runs (81 atoms): 424 to 1,700 s each on 16 vCPUs (AMD EPYC, Intel Xeon)."]}